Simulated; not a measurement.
{"reaction": "Sc(NiPr2)3 → Sc(NiPr2)2 + NiPr2", "what": "Loss of NiPr2 from tris(diisopropylamido)scandium as a radical, in the gas", "ligands": {"NiPr2": "diisopropylamido"}, "about": "Each species is calculated as one uncharged molecule in vacuum, in its lowest form found, whatever its form in a real solid, liquid or vapour. Molecules are chosen to fill series, and some have never been made.", "series": ["Loss of NiPr2 from M(NiPr2)3 as a radical, in the gas", "Loss of X from ScX3 as a radical, in the gas", "Loss of NiPr2 from Sc(NiPr2)Z2 as a radical, in the gas"], "method": {"program": "The DFT code, in Gaussian basis sets, with all electrons and scalar relativity (X2C).", "structures": "Shapes, conformers and spins were searched with the learned potential OrbMol-v2. The lowest few of each spin were then relaxed in PBE0-D3(BJ), which also gave the harmonic vibrations. That used x2c-TZVPPall on C and H, and the energies' basis on other atoms.", "energies": "Single points on those structures, each with a search for lower electronic states, in x2c-TZVPPall (quadruple zeta from K on) with added diffuse functions, and with no counterpoise correction. Open shells are unrestricted, and so is a singlet where that lowers it. Each species has the spin that is lowest in ωB97M-V, which is the main method. ωB97M(2) is a double hybrid. Its second-order term can fail badly for a partly filled d shell, above all in the first row.", "thermal_terms": "An ideal gas at 1 bar, of rigid rotors with PBE0-D3(BJ)'s unscaled harmonic vibrations. The entropy of modes under about 100 cm⁻¹ is damped by Grimme's formula. Only one conformer counts, so entropies and free energies of floppy molecules are rough. All the methods share these terms, and the spin–orbit shift.", "charges_and_bond_orders": "Intrinsic charges and spin populations come from the DFT code's own form of intrinsic atomic orbitals, and bond orders are Wiberg–Mayer indices in similar orbitals.", "spin_orbit_coupling": "Only degenerate radicals' first-order lowering is counted, from their PBE0 orbitals, or for a free atom from the DFT code's built-in PBE atom."}, "check_against_measurements": "This reaction counts as unchecked, as the check had too few cases like it. On 30 measured transition metals' bond enthalpies (nearly all to F, Cl or methyl, and none of them to Zr or Hf), ωB97M-V is off by a mean of 18 kJ/mol (4.8%), and passes the marks that were set beforehand.", "check_of_the_search": "Of 139 random reactions that were searched again, with 2.5 times the effort and other random starts, 0 of 263 species and 2 of 32 saddles came out over 4 kJ/mol lower. The largest fall in a barrier was 41 kJ/mol (13%). The reaction enthalpies moved by a mean of 0.1 kJ/mol (0.04%). That leaves out 1 whose repeat hadn't ended.", "products_less_reactants": {"enthalpy_at_298_K_kJ_per_mol": {"ωB97M-V": 380.8, "PBE0-D3(BJ)": 363.0, "r²SCAN-D4": 350.7, "ωB97M(2)": 383.5}, "agreement": "The 4 values agree on its sign. They span 33 kJ/mol, or 9% of ωB97M-V's.", "its_parts_kJ_per_mol": {"ωB97M-V electronic energy": 390.6, "spin–orbit shift": 0.0, "PBE0-D3(BJ) zero-point energy": -11.4, "heating to 298 K": 1.6}, "PBE0-D3(BJ)_entropy_at_298_K_J_per_mol_K": 233, "ωB97M-V_Gibbs_energy_at_1_bar_kJ_per_mol": {"298 K": 311, "500 K": 264, "700 K": 218}, "D3(BJ)_dispersion's_part_of_PBE0's_value_kJ_per_mol": 48.7}, "the_broken_bond_in_PBE0-D3(BJ)": {"ligand": "NiPr2", "distances_Å": {"Sc–N": 2.035}, "bond_order": 0.8, "relaxed_force_constant_N_per_m": 212, "ligand's_intrinsic_charge_e": -0.43, "ligand's_Bader_charge_e": -0.66, "electronic_energy_to_part_the_unrelaxed_fragments_kJ_per_mol": 393, "their_relaxation_afterwards_kJ_per_mol": {"the rest": -10, "the ligand": -11}}, "ceilings_on_the_rate": {"method": "A rough ceiling, as no path was searched: the equilibrium constant, times the rate at which the two products would rejoin if every collision of hard spheres 5 Å across did so, and at most kT/h. A barrier to rejoining, a change of spin or the need to line up makes the real rate lower, perhaps by powers of ten. It's the forward rate alone, in the high-pressure limit, so a small molecule at a reactor's pressure can be far slower, and a surface far faster. The rates aren't checked against measurements, and an error of 10 kJ/mol changes one 8-fold at 300 °C. The methods share their entropies, whose error can be tenfold too, and isn't in the spread.", "200 °C": {"log10_of_the_rate_per_s": {"ωB97M-V": -20.2, "PBE0-D3(BJ)": -18.2, "r²SCAN-D4": -16.9, "ωB97M(2)": -20.5}, "spread_across_methods_in_powers_of_ten": 3.6, "in_ωB97M-V": {"set_by": "the products' parting", "ΔH_kJ_per_mol": 379, "log10_of_the_prefactor_of_exp(−ΔH/RT)_per_s": 21.6}}, "300 °C": {"log10_of_the_rate_per_s": {"ωB97M-V": -12.9, "PBE0-D3(BJ)": -11.3, "r²SCAN-D4": -10.2, "ωB97M(2)": -13.1}, "spread_across_methods_in_powers_of_ten": 3.0, "in_ωB97M-V": {"set_by": "the products' parting", "ΔH_kJ_per_mol": 378, "log10_of_the_prefactor_of_exp(−ΔH/RT)_per_s": 21.5}}, "400 °C": {"log10_of_the_rate_per_s": {"ωB97M-V": -7.8, "PBE0-D3(BJ)": -6.4, "r²SCAN-D4": -5.5, "ωB97M(2)": -8.0}, "spread_across_methods_in_powers_of_ten": 2.5, "in_ωB97M-V": {"set_by": "the products' parting", "ΔH_kJ_per_mol": 376, "log10_of_the_prefactor_of_exp(−ΔH/RT)_per_s": 21.4}}}, "species": [{"species": "Sc(NiPr2)3", "name": "tris(diisopropylamido)scandium", "formula": "C18H42N3Sc", "spin": "singlet", "starts_relaxed": {"by the learned potential": 56, "by DFT, until clearly higher": 1}, "in_PBE0-D3(BJ)": {"bonds_to_the_centre": [{"ligand": "NiPr2", "count": 3, "distances_Å": {"Sc–N": 2.032}, "bond_order": 0.81, "relaxed_force_constant_N_per_m": 218, "ligand's_intrinsic_charge_e": -0.42}], "angles_degrees": {"N–Sc–N": [115, 117, 118]}, "centre's_charge_e": {"intrinsic": 1.27, "Bader": 1.98}, "dipole_moment_D": 2.53, "highest_filled_level_eV": -5.11, "orbital_gap_eV": 4.72, "zero_point_energy_kJ_per_mol": 1528.5, "entropy_at_298_K_J_per_mol_K": 780, "strongest_harmonic_infrared_bands_[cm⁻¹,km/mol]": [[1210, 205], [1223, 221], [2935, 124], [3038, 133], [3118, 279]], "atoms_Å": "Sc 0.000 0.000 0.000; C 0.439 4.239 -0.677; C 0.740 2.848 -1.232; C -0.338 2.459 -2.229; N 0.853 1.833 -0.203; C 1.798 2.131 0.857; C 1.862 0.946 1.816; C 3.207 2.445 0.360; H 1.232 4.608 -0.025; H 0.323 4.955 -1.493; H -0.490 4.225 -0.101; H 1.686 2.923 -1.796; H -0.169 1.456 -2.623; H -0.362 3.159 -3.067; H -1.324 2.476 -1.755; H 1.459 2.996 1.452; H 0.872 0.696 2.220; H 2.306 0.066 1.329; H 2.498 1.160 2.675; H 3.881 2.626 1.201; H 3.602 1.608 -0.222; H 3.225 3.330 -0.276; C -2.823 -2.158 1.840; C -1.546 -1.363 2.100; C -0.331 -2.213 1.741; N -1.490 -0.107 1.375; C -2.350 0.919 1.934; C -2.741 1.930 0.871; C -1.704 1.634 3.120; H -2.867 -3.054 2.466; H -2.870 -2.466 0.793; H -3.711 -1.562 2.052; H -1.492 -1.171 3.185; H -0.351 -3.181 2.242; H 0.604 -1.725 2.044; H -0.309 -2.428 0.663; H -3.278 0.454 2.298; H -3.393 2.704 1.281; H -3.258 1.445 0.042; H -1.845 2.420 0.481; H -0.850 2.225 2.778; H -1.351 0.923 3.870; H -2.409 2.312 3.610; C 2.181 -1.382 -1.222; C 1.077 -1.545 -2.260; C 1.470 -0.797 -3.533; N -0.188 -1.110 -1.696; C -1.343 -1.599 -2.421; C -1.626 -3.077 -2.152; C -2.570 -0.766 -2.091; H 1.973 -1.968 -0.319; H 2.312 -0.321 -0.964; H 3.149 -1.715 -1.601; H 1.029 -2.617 -2.507; H 1.676 0.252 -3.305; H 0.672 -0.830 -4.275; H 2.365 -1.231 -3.987; H -1.165 -1.497 -3.503; H -1.908 -3.223 -1.107; H -2.444 -3.443 -2.778; H -0.752 -3.699 -2.355; H -3.451 -1.138 -2.617; H -2.419 0.277 -2.375; H -2.776 -0.799 -1.018"}}, {"species": "Sc(NiPr2)2", "name": "bis(diisopropylamido)scandium", "formula": "C12H28N2Sc", "spin": "doublet", "⟨S²⟩_in_ωB97M-V": 0.751, "starts_relaxed": {"by the learned potential": 48, "by DFT, until clearly higher": 2}, "in_PBE0-D3(BJ)": {"bonds_to_the_centre": [{"ligand": "NiPr2", "count": 2, "distances_Å": {"Sc–N": 2.013}, "bond_order": 0.84, "relaxed_force_constant_N_per_m": 222, "ligand's_intrinsic_charge_e": -0.44}], "angles_degrees": {"N–Sc–N": [122]}, "centre's_charge_e": {"intrinsic": 0.88, "Bader": 1.43}, "centre's_intrinsic_spin_population": 0.92, "dipole_moment_D": 0.51, "highest_filled_level_eV": -3.38, "orbital_gap_eV": 2.57, "zero_point_energy_kJ_per_mol": 1014.5, "entropy_at_298_K_J_per_mol_K": 623, "strongest_harmonic_infrared_bands_[cm⁻¹,km/mol]": [[1212, 136], [1224, 109], [3040, 117], [3116, 195], [3123, 114]], "atoms_Å": "Sc 0.000 0.000 0.000; C 1.868 -3.528 0.731; C 1.179 -2.479 1.601; C -0.284 -2.841 1.786; N 1.277 -1.143 1.056; C 2.586 -0.531 1.130; C 2.577 0.685 0.210; C 2.995 -0.117 2.540; H 2.915 -3.281 0.551; H 1.839 -4.512 1.206; H 1.364 -3.600 -0.236; H 1.652 -2.511 2.595; H -0.773 -2.142 2.469; H -0.398 -3.849 2.190; H -0.803 -2.807 0.822; H 3.359 -1.215 0.744; H 2.377 0.402 -0.835; H 1.833 1.440 0.534; H 3.529 1.217 0.206; H 4.003 0.307 2.551; H 2.297 0.627 2.930; H 2.990 -0.971 3.218; C -1.582 -0.868 -3.837; C -0.926 -1.480 -2.604; C 0.583 -1.505 -2.781; N -1.242 -0.769 -1.386; C -2.644 -0.623 -1.059; C -2.714 0.084 0.288; C -3.410 -1.940 -0.992; H -1.289 -1.410 -4.740; H -1.275 0.176 -3.944; H -2.671 -0.895 -3.776; H -1.261 -2.528 -2.536; H 0.873 -2.102 -3.648; H 1.076 -1.928 -1.901; H 0.962 -0.488 -2.941; H -3.157 0.021 -1.791; H -3.737 0.293 0.600; H -2.199 1.060 0.271; H -2.277 -0.541 1.084; H -2.955 -2.611 -0.259; H -3.416 -2.450 -1.956; H -4.450 -1.767 -0.703"}}, {"species": "NiPr2", "name": "diisopropylaminyl radical", "formula": "C6H14N", "smiles": "CC(C)[N]C(C)C", "spin": "doublet", "⟨S²⟩_in_ωB97M-V": 0.754}], "run_times": ["search over shapes, conformers and spins, with the learned potential OrbMol-v2, 3 runs (21 to 64 atoms): 61 to 660 s each on 4 vCPUs (AMD EPYC, Intel Xeon).", "PBE0-D3(BJ) relaxations and vibrations, in the DFT code (64 atoms): 1,171 s on 32 vCPUs (AMD EPYC).", "single points in four functionals, with PBE0's charges and bond orders, in the DFT code (64 atoms): 660 s on 32 vCPUs (AMD EPYC).", "PBE0-D3(BJ) relaxations and vibrations, in the DFT code (43 atoms): 1,862 s on 16 vCPUs (AMD EPYC).", "single points in four functionals, with PBE0's charges and bond orders, in the DFT code (43 atoms): 810 s on 16 vCPUs (AMD EPYC).", "PBE0-D3(BJ) relaxations and vibrations, in the DFT code (21 atoms): 71 s on 8 vCPUs (AMD EPYC).", "single points in four functionals, with PBE0's charges and bond orders, in the DFT code (21 atoms): 65 s on 8 vCPUs (AMD EPYC).", "PBE0-D3(BJ) single points of the two unrelaxed fragments, in the DFT code (43 atoms): 45 s on 16 vCPUs (AMD EPYC)."]}